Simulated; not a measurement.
{"formula": "Li2O", "space_group": "Fm-3m", "property": "the band gap in LAK, TASK, mTASK or HLE17, semilocal stand-ins for a hybrid", "method": {"name": "a meta-GGA made for gaps, starting from the crystal as relaxed in r²SCAN", "program": "VASP 6.6.1", "settings": {"functional": "HLE17"}, "run_in": "HLE17", "in_general": "Each meta-GGA is self-consistent on the ground state's structure and magnetic order, without spin–orbit coupling. In our tests against measured gaps, mean errors for s–p semiconductors and wide-gap insulators were: TASK +0.1 and −0.5 eV, mTASK +0.4 and +0.5, LAK −0.2 and −2.4, HLE17 −0.3 and −1.7, and r²SCAN −0.6 and −2.5. All were low for oxides with empty d shells, and TASK averaged −0.7 in oxides and fluorides. VASP gives the levels, and our own scripts find the band edges. Any check in GPAW calls Libxc through a wrapper of our own for LAK and HLE17, and makes some of its PAW files afresh.", "caveats": ["HLE17's authors scaled its exchange and correlation empirically, partly to match semiconductors' measured band gaps, and this crystal may have been among those used."]}, "structure": {"cell": {"a": 4.573}, "sites": [["Li", "8c", 0.25, 0.25, 0.25], ["O", "4a", 0, 0, 0]], "relaxed_in": "r²SCAN", "starting_structure": "a measured one from the Crystallography Open Database"}, "values": {"band_gap_in_HLE17_in_eV": 6.52, "excess_of_the_least_direct_gap_over_the_band_gap_in_HLE17_in_eV": 0}, "notes_on_the_results": {"notes": ["Band gap in HLE17, by VASP, on the structure that r²SCAN gave: 6.52 eV, direct, at Γ.", "Band gap in r²SCAN itself, by our DFT code in the ground state: 5.77 eV, indirect, from Γ to X."]}, "run_times": {"this_calculation": ["VASP, HLE17 ground state and band-edge search (3 atoms, 7×7×7 k-mesh): 31 s on 16 vCPUs (AMD EPYC)."]}}